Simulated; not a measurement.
{"subject": "A step of wet etching: the Ge–Ge bond of Ge(GeH₃)(OH)₂–GeH₃, attacked in water by Br₂, as an oxidant, with 3 further water molecules", "context": "The cluster is a free molecule that stands for one site of germanium, with no lattice to hold it. The etchant is met in bromine water, and HBr with an oxidant. Clusters and etchants are crossed systematically, so this needn't be a workable etch, and one step's rate isn't a film's etch rate.", "cluster_smiles": "[OH][Ge:1]([OH])([GeH3])[GeH3:2]", "etchant_smiles": "[Br:3][Br:4]", "numbered_atoms": "1 is the centre, 2 leaves it, and 3 or an atom like it attacks, and parts from 4. Protons on N, O, S and halogens are free to move, so the names are of the starting forms.", "total_charge": 0, "method": {"search": "A learned potential (OrbMol-v2), with a correction for the solvent that we fitted to DFT, searched at random for the complexes, intermediates and saddles, with protons passing directly or by way of the other molecules. It kept only paths on which the named etchant breaks the named bond, though a water may bind the centre too, and which leave the cluster's other bonds whole. So an attack by another of the molecules, on another bond or on a capping group may be faster. Most of that search ran on a quicker network that we taught to copy the potential, which then refined the lowest. All structures are closed shells, so no path by way of radicals, or of the solid's own electrons and holes, was searched.", "structures_and_vibrations": "B3LYP-D4 in PySCF, in a C-PCM continuum of water with SMD's radii (but at least 2 Å for metals), then converged the lowest candidates, followed each saddle downhill to both its ends by relaxations in short steps, and gave the vibrations, by differences of its forces. Its basis is def2-SVP on H to F, and def2-TZVP on heavier atoms without the main groups' f functions, with diffuse functions on N, chalcogens and halogens. Every structure, vibration and energy here is from DFT or beyond. ", "energies": "Final energies are single points by PySCF, in the def2-TZVPD basis with density fitting, in SMD's continuum of water at 25 °C, with SMD18's radii for Br and I and at least 2 Å for each metal. Elements past Kr have def2's scalar-relativistic core potentials, and there is no other relativity, no spin–orbit coupling and no counterpoise correction. The second continuum is C-PCM, with 1.2 times the van der Waals radii (1.32 Å for H, and at least 2.4 Å for metals) and no surface tensions. The values in a vacuum are on the same structures. There most ions with two or more negative charges don't bind their last electrons, which only the basis holds in. CCSD(T) is a composite estimate of its basis limit in a vacuum, with ωB97M-V's solvation energy added: Hartree–Fock in quadruple zeta, MP2's correlation extrapolated from triple and quadruple zeta (both by PySCF), and Psi4's DLPNO-CCSD(T) less its local MP2 in triple zeta, with its normal cut-offs, but for a tight one on pairs and looser ones on triples. The bases are jun-cc-pV(n+d)Z for H, B to F and Al to Cl, cc-pwCVnZ for the d block, and aug-cc-pwCVnZ less its highest diffuse shell for the heavier p block, with core potentials from Cu on. The d block's outer cores and the heavier p block's d shells are correlated, and other cores are frozen. On 14 small reactions of ours, the local approximation was 0.014 eV (0.6% of their mean size) from canonical CCSD(T) on average, and at most 0.04 eV (3%), and bound every complex a little too weakly.", "charges_and_bond_orders": "Charges, Wiberg's bond orders (both in intrinsic atomic orbitals) and frontier levels are ωB97M-V's in SMD. Atoms are numbered by their lines in that point's own structure, and angles are in degrees.", "free_energies": "A free energy adds to each method's energy the zero-point and thermal terms of a rigid rotor and harmonic oscillator, with Grimme's free-rotor entropy for soft modes, at 1 mol/L. Each state is the lowest arrangement that was found for it, with no symmetry number or entropy of conformers, so values are for one bond. Changes of conformer and of hydrogen bonds, the moves of protons away from an intermediate's centre or within the reactants' and products' complexes, and a metal's uptake of water are all taken to be fast.", "barriers_and_rates": "The barrier is the largest rise in free energy along the path, from the separate reactants, their complex, or any intermediate that is reached before that rise's top. B3LYP-D4, with estimated thermal terms, judges which minima off the path are so reached. But where such a minimum seemed deep enough to raise the barrier, and its way in lay within about 30 kJ/mol of that top, ωB97M-V at 25 °C settles it for all methods. Every method's barrier is along the path that is lowest by ωB97M-V, which needn't be its own lowest. Rates are Eyring's, with no tunnelling or recrossing. The continuum is that of pure water at 25 °C at every temperature, which is a rough stand-in for a hot or concentrated bath, and its own entropy is counted in the energy. Bringing molecules together costs a gas's entropy here, so a barrier from the separate reactants probably grows too fast with temperature, by roughly 15 kJ/mol in 100 K, and these rates give no reliable activation energy."}, "known_errors": "These calculations missed their check against measurements, in every method. On 31 measured rates of molecules in water, ωB97M-V's barriers are 13 kJ/mol (17%) off on average, which is over a hundredfold in rate. It orders 49 of 53 clearly different pairs of molecules' rates rightly, but its differences are about as far off as the measured ones are large. Against 19 etch rates of Si, Ge and their compounds, each taken as one site's barrier, it's 27 kJ/mol (30%) off, and orders only 16 of 21 clear pairs rightly, so it doesn't predict selectivities. Its 22 activation energies are 30 kJ/mol (51%) too low on average. No molecule tested an oxidation, fluoride's attack on Si, or any bond of Si or Ge but Si–O, and nothing tested HfO₂, ZrO₂, a low-k film or any III–V compound but AlN. For bonds of Ge, ωB97M-V rightly makes SiGe slower than Si in TMAH, but with a barrier 40 kJ/mol (46%) too high. That of Ge in H₂O₂ is 57 (83%) too high, which wrongly makes it slower than Si there, though it really etches far faster. The products' complex is the lowest oxidised form that was found, which may lie further steps beyond the last saddle. In our own tests, three new searches in place of the one, with an earlier and less thorough way of following them up, moved 102 barriers by 4 kJ/mol (6%) on average, 13 of them by over 10, and by at most 26. Converging and vibrating the structures again in a triple-zeta basis on every atom moved 21 smaller cases' barriers by 1.2 kJ/mol (1.4%) on average, and by at most 4. The forces leave out the grid's response. Adding it, on a finer grid, moved 34 structures' free energies by 0.3 kJ/mol on average (0.4% of a typical barrier), and by at most 3.", "separate_reactants": {"about": "The zero of every level is the cluster alone at 1 mol/L, and the etchant together with its waters at 1 mol/L, each in the continuum.", "cluster": {"centre": "Ge2", "centre's_charge": 0.92, "centre's_neighbours": [{"atoms": "Ge2–Ge5", "group": "GeH₃, which leaves", "length_ang": 2.448, "bond_order": 0.93, "charge": 0.25}, {"atoms": "Ge2–O1", "group": "OH", "length_ang": 1.833, "bond_order": 0.74, "charge": -0.89, "hydrogen_bonds_accepted": 0, "angle_from_the_leaving_atom": 109}, {"atoms": "Ge2–O3", "group": "OH", "length_ang": 1.833, "bond_order": 0.74, "charge": -0.89, "hydrogen_bonds_accepted": 0, "angle_from_the_leaving_atom": 109}, {"atoms": "Ge2–Ge4", "group": "GeH₃", "length_ang": 2.439, "bond_order": 0.95, "charge": 0.28, "angle_from_the_leaving_atom": 123}], "highest_filled_eV": -9.224, "lowest_empty_eV": 0.907}, "etchant_with_its_waters": {"molecules": "Br₂ + 3 H₂O", "highest_filled_eV": -10.141}}, "mechanism": "oxidation in one step", "lowest_path_found": [{"point": "the reactants' complex", "molecules": "Ge₃H₈O₂ + Br₂ + 3 H₂O", "free_energy_at_25_C_kJ_per_mol": {"ωB97M-V": 27.9, "PBE0-D3(BJ)": 24.1, "r²SCAN-D4": 24.6, "LC-ωPBE-D3(BJ)": 27.0, "ωB97M-V in C-PCM": 21.0}, "energy_without_thermal_terms_by_ωB97M-V_kJ_per_mol": -40.8, "centre": "Ge2", "centre's_charge": 0.92, "centre's_neighbours": [{"atoms": "Ge2–Ge5", "group": "GeH₃, which leaves", "length_ang": 2.458, "bond_order": 0.92, "charge": 0.23}, {"atoms": "Ge2–O1", "group": "OH", "length_ang": 1.811, "bond_order": 0.79, "charge": -0.9, "hydrogen_bonds_accepted": 0, "angle_from_the_leaving_atom": 110}, {"atoms": "Ge2–O3", "group": "OH", "length_ang": 1.842, "bond_order": 0.69, "charge": -0.86, "hydrogen_bonds_accepted": 1, "angle_from_the_leaving_atom": 107}, {"atoms": "Ge2–Ge4", "group": "GeH₃", "length_ang": 2.451, "bond_order": 0.94, "charge": 0.26, "angle_from_the_leaving_atom": 122}]}, {"point": "saddle 1", "what": "Between the two ends of its descents, Ge2–Br6 forms, Ge5–Br6 forms, Ge2–Ge5 breaks and Br6–Br7 breaks.", "unstable_mode_per_cm": "121i", "that_mode_mostly_changes": ["Ge5–Br6", "Br6–Br7", "Ge2–Ge5", "Ge2–Br6"], "free_energy_at_25_C_kJ_per_mol": {"ωB97M-V": 84.1, "PBE0-D3(BJ)": 54.3, "r²SCAN-D4": 42.5, "LC-ωPBE-D3(BJ)": 95.2, "ωB97M-V in C-PCM": 82.9}, "energy_without_thermal_terms_by_ωB97M-V_kJ_per_mol": 20.9, "centre": "Ge2", "centre's_charge": 0.96, "centre's_neighbours": [{"atoms": "Ge2–Ge5", "group": "GeH₃(Br), which leaves", "length_ang": 2.639, "bond_order": 0.69, "charge": 0.21}, {"atoms": "Ge2–O1", "group": "OH", "length_ang": 1.786, "bond_order": 0.82, "charge": -0.88, "hydrogen_bonds_accepted": 0, "angle_from_the_leaving_atom": 114}, {"atoms": "Ge2–O3", "group": "OH", "length_ang": 1.822, "bond_order": 0.7, "charge": -0.85, "hydrogen_bonds_accepted": 1, "angle_from_the_leaving_atom": 90}, {"atoms": "Ge2–Ge4", "group": "GeH₃", "length_ang": 2.449, "bond_order": 0.92, "charge": 0.3, "angle_from_the_leaving_atom": 122}, {"atoms": "Ge2–Br6", "group": "Br(Br)(Ge)", "length_ang": 3.033, "bond_order": 0.16, "charge": 0.04, "hydrogen_bonds_accepted": 0, "angle_from_the_leaving_atom": 63}], "other_changing_bonds": [{"atoms": "Ge5–Br6", "length_ang": 2.986, "bond_order": 0.2}, {"atoms": "Br6–Br7", "length_ang": 2.508, "bond_order": 0.72}], "other_imaginary_modes_counted_as_real_per_cm": ["18i"]}, {"point": "the products' complex", "molecules": "Ge₃H₇O₂Br + Br⁻ + H₃O⁺ + 2 H₂O", "free_energy_at_25_C_kJ_per_mol": {"ωB97M-V": -228.5, "PBE0-D3(BJ)": -227.7, "r²SCAN-D4": -231.6, "LC-ωPBE-D3(BJ)": -232.5, "ωB97M-V in C-PCM": -227.4}, "energy_without_thermal_terms_by_ωB97M-V_kJ_per_mol": -305.9, "centre": "Ge2", "centre's_charge": 1.09, "centre's_neighbours": [{"atoms": "Ge2–Ge5", "group": "GeH₃(O), which leaves", "length_ang": 3.285, "bond_order": 0, "charge": 0.82}, {"atoms": "Ge2–O1", "group": "O(Ge)", "length_ang": 1.803, "bond_order": 0.74, "charge": -0.89, "hydrogen_bonds_accepted": 1}, {"atoms": "Ge2–O3", "group": "OH", "length_ang": 1.801, "bond_order": 0.76, "charge": -0.83, "hydrogen_bonds_accepted": 1}, {"atoms": "Ge2–Ge4", "group": "GeH₃", "length_ang": 2.45, "bond_order": 0.9, "charge": 0.32}, {"atoms": "Ge2–Br6", "group": "Br", "length_ang": 2.371, "bond_order": 0.86, "charge": -0.33, "hydrogen_bonds_accepted": 0}], "imaginary_modes_counted_as_real_per_cm": ["17i"]}], "barrier": {"at_25_C_kJ_per_mol": {"ωB97M-V": 84.1, "PBE0-D3(BJ)": 54.3, "r²SCAN-D4": 42.5, "LC-ωPBE-D3(BJ)": 95.2, "ωB97M-V in C-PCM": 82.9}, "range_over_the_methods_kJ_per_mol": 52.7, "that_range_as_percent_of_ωB97M-V's_barrier": 63, "by_ωB97M-V_it_runs": "from the separate reactants to saddle 1", "its_parts_by_ωB97M-V_kJ_per_mol": {"energy_in_a_vacuum": -10.3, "the_continuum": 31.1, "zero_point_energy": 6.2, "thermal_enthalpy": -0.1, "minus_T_times_entropy": 57.2}, "the_same_rise_by_the_structures'_B3LYP-D4_kJ_per_mol": 56.6}, "rates": [{"celsius": 25, "barrier_by_ωB97M-V_kJ_per_mol": 84.1, "log10_of_the_rate_per_second_with_1_mol_per_L_of_etchant": {"ωB97M-V": -1.9, "PBE0-D3(BJ)": 3.3, "r²SCAN-D4": 5.3, "LC-ωPBE-D3(BJ)": -3.9, "ωB97M-V in C-PCM": -1.7}, "log10_of_the_dilute_rate_constant_from_the_separate_reactants_by_ωB97M-V_L_per_mol_s": -1.9}, {"celsius": 80, "barrier_by_ωB97M-V_kJ_per_mol": 95.4, "log10_of_the_rate_per_second_with_1_mol_per_L_of_etchant": {"ωB97M-V": -1.2, "PBE0-D3(BJ)": 3.2, "r²SCAN-D4": 4.9, "LC-ωPBE-D3(BJ)": -2.9, "ωB97M-V in C-PCM": -1.0}}], "net_reaction": {"about": "That bond's reaction with the neutral reagent, between separate molecules in the continuum with no explicit water, each at 1 mol/L but for water, which is pure. The path's own products may differ from these, as by taking up water. Against eight measured equilibria, ωB97M-V's net reactions are 28 kJ/mol (109%) too favourable for the four in which HF replaces a borate's OH, and 6 (47%) off on average for the rest.", "smiles": "BrBr + [OH][Ge]([OH])([GeH3])[GeH3] >> [GeH3][Br] + [OH][Ge]([OH])([GeH3])[Br]", "free_energy_at_25_C_kJ_per_mol": {"ωB97M-V": -253.8, "PBE0-D3(BJ)": -248.1, "r²SCAN-D4": -254.6, "LC-ωPBE-D3(BJ)": -252.6, "CCSD(T)": -246.2, "ωB97M-V in C-PCM": -246.0}, "energy_without_thermal_terms_by_ωB97M-V_kJ_per_mol": -254.9}, "starts_in_the_search": 22849, "series": ["Ge–GeH₃, with OH or GeH₃ on the centre, in which what changes is the number of GeH₃ groups on the centre", "Ge(GeH₃)–GeH₃, with H or OH on the centre, in which what changes is the number of OH groups on the centre", "Ge(GeH₃)–GeH₃, with OH or F on the centre, in which what changes is the number of F groups on the centre", "M(OH)₂ with two M′H₃ groups, one of which leaves, in which what changes is the elements M and M′", "Ge(GeH₃)(OH)₂–GeH₃ with each etchant"], "structures_ang": {"the separate cluster": ["O -1.349 -1.132 1.211", "Ge -0.415 0.057 0.174", "O -1.645 1.314 -0.341", "Ge 1.050 1.229 1.732", "Ge 0.430 -1.097 -1.813", "H -1.805 -1.797 0.670", "H -2.152 1.022 -1.116", "H 0.211 1.858 2.860", "H 2.054 0.228 2.332", "H 1.812 2.332 0.977", "H 1.154 -0.086 -2.721", "H 1.410 -2.206 -1.389", "H -0.755 -1.722 -2.577"], "the reactants' complex": ["O -0.802 2.253 0.732", "Ge 0.283 0.892 0.228", "O -0.660 0.206 -1.198", "Ge 2.333 1.956 -0.592", "Ge 0.336 -0.834 1.976", "Br 2.902 -1.903 -0.751", "Br 4.710 -1.832 0.780", "O -2.988 -0.804 -0.222", "O 0.854 -1.858 -2.345", "O -3.134 1.123 1.726", "H -1.638 1.909 1.132", "H -0.166 -0.518 -1.644", "H 2.598 1.510 -2.041", "H 2.157 3.487 -0.551", "H 3.527 1.555 0.292", "H 1.748 -0.941 2.581", "H -0.059 -2.193 1.368", "H -0.663 -0.467 3.090", "H -3.679 -0.722 -0.896", "H -2.160 -0.466 -0.654", "H 1.154 -1.717 -3.259", "H 0.434 -2.735 -2.351", "H -3.906 1.685 1.562", "H -3.181 0.414 1.036"], "saddle 1": ["O 1.277 0.351 1.813", "Ge 0.360 -0.577 0.594", "O -1.281 0.210 0.679", "Ge 0.237 -2.976 1.075", "Ge 0.666 0.322 -1.868", "Br 2.977 -1.233 -0.793", "Br 5.092 -2.509 -0.361", "O -3.047 -1.262 -0.801", "O 1.247 3.024 1.287", "O -1.414 2.921 0.659", "H 1.300 1.326 1.618", "H -1.956 -0.284 0.148", "H 0.148 -3.694 -0.278", "H 1.513 -3.370 1.832", "H -1.022 -3.218 1.922", "H 0.395 1.787 -1.486", "H 1.752 0.272 -2.950", "H -0.591 -0.404 -2.382", "H -2.722 -1.231 -1.716", "H -3.950 -0.910 -0.851", "H 1.757 3.211 0.484", "H 0.298 3.092 1.009", "H -1.427 1.931 0.610", "H -1.608 3.220 -0.243"], "the products' complex": ["O 0.907 0.605 0.012", "Ge -0.605 1.354 0.647", "O -1.711 -0.043 0.907", "Ge -1.461 3.258 -0.637", "Ge 2.270 1.397 -0.943", "Br -0.097 1.926 2.891", "Br -2.290 -1.365 -1.984", "O -0.643 -2.123 2.298", "O 1.280 -1.860 0.629", "O 0.453 -3.051 -1.479", "H 1.172 -0.870 0.390", "H -1.951 -0.464 0.038", "H -0.420 4.374 -0.502", "H -2.799 3.629 0.012", "H -1.623 2.780 -2.084", "H 3.109 2.193 0.066", "H 3.012 0.197 -1.538", "H 1.597 2.291 -1.992", "H 0.574 -2.032 1.358", "H -1.138 -1.356 1.913", "H 0.974 -2.383 -0.204", "H -0.409 -2.604 -1.676", "H -0.432 -1.869 3.210", "H 0.230 -3.985 -1.332"]}, "run_times": ["search by a learned potential (OrbMol-v2) plus a model of solvation, 3 runs (24 atoms): 603 to 867 s each on 32 vCPUs (AMD EPYC).", "convergence of saddles, with the descents to their ends, by B3LYP-D4 in C-PCM water, in PySCF, 8 runs (24 atoms): 831 to 3,525 s each on 16 vCPUs (AMD EPYC, Intel Xeon).", "relaxation of the lowest candidates by B3LYP-D4 in C-PCM water, in PySCF, 7 runs (24 atoms): 562 to 3,543 s each on 16 vCPUs (AMD EPYC, Intel Xeon).", "vibrations by B3LYP-D4 in C-PCM water, in PySCF, 3 runs (24 atoms): 717 to 1,024 s each on 32 vCPUs (AMD EPYC, Intel Xeon).", "def2-TZVPD single points in PySCF, in four functionals in SMD water, and in ωB97M-V also in C-PCM and a vacuum, 5 runs (24 atoms): 695 to 918 s each on 8 vCPUs (AMD EPYC, Intel Xeon).", "search by a learned potential (OrbMol-v2) plus a model of solvation, 2 runs (11 to 13 atoms): 85 to 252 s each on 16 vCPUs (AMD EPYC, Intel Xeon).", "relaxation of the lowest candidates by B3LYP-D4 in C-PCM water, in PySCF, 5 runs (2 to 13 atoms): 15 to 268 s each on 4 vCPUs (AMD EPYC).", "vibrations by B3LYP-D4 in C-PCM water, in PySCF (13 atoms): 180 s on 16 vCPUs (Intel Xeon).", "vibrations by B3LYP-D4 in C-PCM water, in PySCF, 4 runs (2 to 11 atoms): 10 to 253 s each on 4 vCPUs (AMD EPYC, Intel Xeon).", "search by a learned potential (OrbMol-v2) plus a model of solvation, 3 runs (2 to 10 atoms): 14 to 165 s each on 4 vCPUs (AMD EPYC, Intel Xeon).", "def2-TZVPD single points in PySCF, in four functionals in SMD water, and in ωB97M-V also in C-PCM and a vacuum, 5 runs (2 to 13 atoms): 29 to 202 s each on 4 vCPUs (AMD EPYC)."]}